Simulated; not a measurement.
{"formula": "ZrNb6Sn6", "space_group": "P6/mmm", "property": "Mössbauer parameters", "of": {"nucleus": "119Sn"}, "method": {"name": "r²SCAN", "program": "dft", "known_error": "In our tests its isomer shifts missed 27 measured ones by 0.12 mm/s on average, and its splittings were typically a quarter off, and too large for tin(II)."}, "notes": ["The parameters are for atoms at rest. Velocities are for the γ ray of 23.87 keV. The splitting has the sign of eQVzz, for the excited level's tabulated quadrupole moment Q of −132 mb (Stone, IAEA, INDC(NDS)-0833, 2021). A site's number counts its element's sites in the structure's order.", "The isomer shift is against CaSnO₃ or SnO₂, from the density at the nucleus by a straight line that is fitted to the measured shifts of 27 sites. How well it ranks similar crystals hasn't been tested.", "Spin–orbit coupling is left out, which can move the gradients at and beside Sn. In our tests it moved some heavy elements' by next to nothing, and Bi's in Bi₂Se₃ by over half."], "structure": {"cell": {"a": 5.735, "c": 9.599}, "sites": [["Zr", "1a", 0, 0, 0], ["Nb", "6i", 0.5, 0, 0.2483], ["Sn", "2c", "1/3", "2/3", 0], ["Sn", "2d", "1/3", "2/3", 0.5], ["Sn", "2e", 0, 0, 0.3177]], "relaxed_in": "r²SCAN", "starting_structure": "a guess, made by putting other elements into another crystal's structure, and relaxing or resizing it with learned potentials"}, "values": {"sites": {"Sn1": {"isomer_shift_mm_per_s": 1.7, "quadrupole_splitting_mm_per_s": 1.79, "Vzz_1e21_V_per_m2": -21.6, "asymmetry": 0, "Vzz_axis": "along c"}, "Sn2": {"isomer_shift_mm_per_s": 1.92, "quadrupole_splitting_mm_per_s": 2.1, "Vzz_1e21_V_per_m2": -25.3, "asymmetry": 0, "Vzz_axis": "along c"}, "Sn3": {"isomer_shift_mm_per_s": 1.75, "quadrupole_splitting_mm_per_s": -1.57, "Vzz_1e21_V_per_m2": 19.0, "asymmetry": 0, "Vzz_axis": "along c (towards a neighbouring Zr)"}}, "mean_isomer_shift_mm_per_s": 1.79}, "ground_state": {"method": "r²SCAN", "program": "dft", "energy_above_hull_meV_per_atom": 0, "magnetic_order": "none"}, "notes_on_the_results": {"notes": ["By Löwdin's projections, Sn1's valence shell holds 1.29 s and 2.94 p electrons, of which the p orbital along the axis of Vzz holds 1.09 electrons, and the two across it 0.93 each on average; Sn2's valence shell holds 1.35 s and 2.69 p electrons, of which the p orbital along the axis of Vzz holds 1.06 electrons, and the two across it 0.81 each on average; Sn3's valence shell holds 1.34 s and 2.87 p electrons, of which the p orbital along the axis of Vzz holds 0.84 electrons, and the two across it 1.01 each on average. These counts move charge from anions to cations, so they compare only between sites with like neighbours, and to about 0.03 electron. In our tests such counts followed large changes of a gradient, but not always those of about 10%. In a few test crystals an s electron was worth about +3.6 mm/s of shift, and a p electron −0.4."]}, "run_times": {"this_property": ["r²SCAN single point with electric field gradients (13 atoms, 847 k-points): 10 s on 16 vCPUs (AMD EPYC).", "r²SCAN single point with electric field gradients (13 atoms, 486 k-points): 25 s on 4 vCPUs (AMD EPYC).", "r²SCAN single point (13 atoms, 486 k-points): 47 s on 4 vCPUs (AMD EPYC).", "Together these used 7.5 vCPU-minutes."]}}